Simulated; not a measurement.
{"formula": "Cd4BeSe5", "space_group": "I-4", "property": "point defect", "of": {"defect": "F on Se's site", "site": ["Se", "8g", 0.085, 0.8198, 0.7844]}, "method": {"name": "r²SCAN+rVV10 supercell at one k-point, searched from several starting structures in PBEsol, corrected for its size, and set against HSE06's band edges", "program": "VASP 6.6.1, with our DFT code for the band edges and the permittivity, and pydefect 0.10.1 for the correction"}, "notes": ["Charges from +1 to −3 were calculated, in a supercell of 50 atoms whose images lie 11.0 Å apart. There, at one mean-value k-point, away from Γ, VASP relaxed 20 defect structures with PBEsol, and then, with r²SCAN+rVV10, the best at each charge that the defect held. A relaxation stops, often at its first step in the second functional, once it is predicted to gain under 4 meV more in the first or 8 meV in the second, and that gain is counted. One that runs out of steps may have up to 50 meV left. The size correction (after Kumagai and Oba) uses a static permittivity of 9.7 to 9.8 by axis. Of two sites it is on the one that is lowest at a charge of +1, by 0.59 eV in PBEsol. Its other charges were started only there, and on another site its levels may differ.", "F₂ is taken as no richer than at 1000 K and 1 bar, and all else is at 0 K.", "Only the nearest neighbours are listed, so longer bonds may be left out.", "The remaining notes are on the crystal's structure and ground state.", "The gap in r²SCAN+rVV10 is typically 20 to 30% too narrow, by our tests."], "caution": "Some of these results are doubtful; see the notes after them.", "structure": {"cell": {"a": 9.291, "c": 5.929}, "sites": [["Cd", "8g", 0.1036, 0.2903, 0.4995], ["Be", "2a", 0, 0, 0], ["Se", "2c", 0, 0.5, 0.25], ["Se", "8g", 0.085, 0.8198, 0.7844]], "relaxed_in": "r²SCAN+rVV10", "starting_structure": "a calculated one, made by putting other elements into a structure from the Materials Project or the Crystallography Open Database and relaxing it with the learned potential PET-OMat"}, "values": {"host_band_gap_eV": 1.97, "stable_charges": [1, -1], "transition_levels": [{"charges": "+1/-1", "above_valence_band_eV": 1.41, "below_conduction_band_eV": 0.56}], "formation_energy_with_fermi_level_at_valence_band_top_eV": {"+1": 0.62, "0": 2.33, "-1": 3.44}, "formation_energy_with_fermi_level_in_mid_gap_eV": 1.6, "growth_for_these_energies": {"favours_the_defect": "most", "chemical_potentials_from_elements_at_0_K_eV": {"F": -5.07, "Se": -1.45}, "in_equilibrium_with": ["the phases into which the crystal would decompose, in its place", "elemental Cd", "solid BeSe from the Materials Project", "solid CdSe from the Materials Project", "solid BeF₂ from the Materials Project"]}, "capture_of_a_carrier": {"charge_before": -1, "captures": "hole", "zero_phonon_line_eV": 1.11, "relaxation_energy_eV": 0.53, "mean_phonon_energy_meV": 16, "huang_rhys_factor": 32.7, "classical_barrier_to_nonradiative_capture_eV": 0.16, "emission_peak_if_radiative_eV": 0.58, "emission_width_at_300_K_eV": 0.4}}, "ground_state": {"method": "r²SCAN+rVV10", "program": "our DFT code", "energy_above_hull_meV_per_atom": 15, "magnetic_order": "none"}, "notes_on_the_results": {"notes": ["Aligned by the mean electrostatic potential, HSE06's valence-band top lies 0.28 eV below r²SCAN+rVV10's, and its conduction-band bottom 0.22 eV above r²SCAN+rVV10's, whose gap is 1.48 eV with the supercell's settings. Unless it is said below, a deep level stays put while those edges move, so its depth changes by that edge's shift.", "The level (+1/−1) takes more than one electron at once (negative U), and there the charge 0 lies 0.30 eV higher.", "At a charge of +1, it has 1 Be at 1.47 Å, where Se had 1 Be at 2.25 Å and 3 Cd at 2.64 Å (of which 3 Cd are now 3.16 to 3.45 Å away), and lies 0.6 Å off the site. At a charge of −1, it has 1 Be at 1.48 Å and 2 Cd at 2.73 Å, where Se had 1 Be at 2.25 Å and 3 Cd at 2.64 Å (of which 1 Cd is now 2.86 Å away), and lies 1.0 Å off the site, and 3 Cd atoms have moved 0.6 to 0.7 Å towards the defect's site.", "These energies put the crystal 15 meV per atom above its competing phases of other formulas, which is within the functional's error, so it is taken as level with them, which narrows the chemical potentials' range or fixes them.", "At a charge of −1 the defect can capture a hole from the valence-band top, which frees 1.11 eV. The atoms then move, by 10.9 amu^½ Å in mass-weighted distance, and give 0.53 eV to phonons, so the emission peaks at 0.58 eV. Of that relaxation, 0.08 eV is the correction for the cell's size, mostly for the ions' polarisation beyond it. The motion and its forces are only those within the cell. By the forces that set off that motion, the phonons' mean energy is 16 meV, and so the Huang–Rhys factor is 33. That makes the band 0.22 eV wide at half its height in the cold, and 0.40 eV at 300 K. The two states' parabolas cross 0.16 eV up, which is the classical barrier to capture without light. Any error in HSE06's gap passes into these energies. This capture is at the level (0/−1), 1.11 eV above the valence-band top and 0.86 eV below the conduction-band bottom. That isn't among the levels above, since the state at a charge of 0 misses being stable by 0.30 eV where it comes nearest. In that state, with one unpaired electron and 55% of the atoms' spin on two Cd and two Se, it has 1 Be at 1.50 Å and 1 Cd at 2.62 Å, where Se had 1 Be at 2.25 Å and 3 Cd at 2.64 Å (of which 2 Cd are now 2.86 to 3.08 Å away), and lies 0.7 Å off the site. Stiff modes rule the phonons' mean energy, so the Huang–Rhys factor is a lower bound. In our tests in GaN, this method's emission peaks were 0.15 to 0.9 eV too low.", "With the Fermi level at the valence-band top, the formation energy is 6.61 eV at a charge of −2 and 10.05 eV at −3. By these runs those charges are never stable, and in a larger cell the defect may not keep them."], "on_the_method": {"known_error": "Twenty donors' levels were 0.15 eV from measured ones on average, but the seven deeper than 0.1 eV were 0.4 off and the worst 1.4; formation energies were 0.5 eV off for Schottky and Frenkel pairs, nearly all in halides, and a like calculation of neutral oxygen vacancies was 0.8 eV off."}}, "run_times": {"this_property": ["Our DFT code, r²SCAN single point, 2 runs (10 atoms): 8 s (32 k-points) and 23 s (160 k-points) on 4 vCPUs (AMD EPYC).", "Our DFT code, r²SCAN single point with band energies, 2 runs (10 atoms, 32 k-points): 9 s (bands at 3 k-points) and 19 s (bands at 42 k-points) on 4 vCPUs (AMD EPYC).", "Our DFT code, HSE06 single point (10 atoms, 45 k-points): 55 s on 16 vCPUs (AMD EPYC).", "Our DFT code, r²SCAN single point with band energies (10 atoms, 5×5×5 k-mesh, bands at 4 k-points): 18 s on 4 vCPUs (AMD EPYC).", "Our DFT code, r²SCAN DFPT Γ-point phonons, permittivity and Born charges with their ground state (10 atoms, 81 k-points, 192-point k-mesh for the density and further k-points of its own for the field's response): 1.8 min on 16 vCPUs (AMD EPYC).", "pydefect, finite-size charge corrections, 23 runs: 1 to 3 s each on 4 vCPUs (AMD EPYC), summing to 46 s.", "Its runs, timed or not, include those on the perfect crystal, and any on an element, but not those behind its hull of competing phases."]}}